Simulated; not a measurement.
{"formula": "CeAgAu", "space_group": "P-6m2", "property": "magnetic ground state among collinear orders", "method": {"name": "r²SCAN", "program": "dft", "known_error": "On compounds of Ce, Yb and the actinides in our tests, it told rightly whether a magnet has a net moment or is an antiferromagnet in 29 of 41, and gave moments to 30 of 43 that have no magnetic order. Its competing phases and elements may have used any of our builds. Put on one zero, their energies agreed within 0.13 meV per atom in nine of ten, but about one magnetic run in fifty ended in another state."}, "notes": ["The moments are spins alone, and a site's is that within a sphere whose radius is about 0.4 of its atom's shortest bond.", "The values with spin–orbit coupling rest on a further run, with no atom moved and the spins started along c. All the others leave it out. A small change in Ce's spin doesn't show that the coupling matters little.", "The polarisation is averaged over about 0.1 eV.", "r²SCAN leaves the 4f electron of trivalent Ce at the Fermi level, which can make an insulator a metal. A partly filled 4f shell has several states in r²SCAN, and a calculation can end in one that is up to 0.1 eV per atom above the lowest.", "r²SCAN can give a metal moments that are too large, or that the real one lacks, and can choose the wrong order.", "The moment on Ce is the spin alone, without the orbital moment, which opposes the spin and is usually larger."], "caution": "Some of these results are doubtful; see the notes after them.", "values": {"magnetic_order": "ferromagnetic", "kind_of_order_is_decided_in_this_method": false, "net_moment_μB_per_formula_unit": 1.39, "magnetisation_T": 0.23, "site_moments_μB": {"Ce": 1.14}, "spin_polarisation_at_fermi_level_percent": 12, "with_spin_orbit": {"sizes_of_spin_moments_μB": {"Ce": 1.11}, "net_spin_moment_μB_per_formula_unit": 1.33}, "without_it_on_the_same_k_points": {"sizes_of_spin_moments_μB": {"Ce": 1.14}, "net_spin_moment_μB_per_formula_unit": 1.39}, "list_of_orders_from_another_structure_or_filling": [{"order": "spins opposed in half of the Ce–Ce pairs at 3.62 Å and 2/3 at 4.76 Å", "energy_meV_per_magnetic_atom": -65}, {"order": "spins opposed in all of the Ce–Ce pairs at 3.62 Å and 2/3 at 4.76 Å", "energy_meV_per_magnetic_atom": -48}, {"order": "parallel spins", "energy_meV_per_magnetic_atom": 0}, {"order": "spins opposed in none of the Ce–Ce pairs at 3.62 Å and 2/3 at 4.76 Å", "energy_meV_per_magnetic_atom": 12.1}]}, "structure": {"cell": {"a": 4.771, "c": 3.588}, "sites": [["Ce", "1a", 0, 0, 0], ["Ag", "1d", "1/3", "2/3", 0.5], ["Au", "1f", "2/3", "1/3", 0.5]], "relaxed_in": "r²SCAN", "starting_structure": "a calculated one from the Open Quantum Materials Database"}, "ground_state": {"method": "r²SCAN", "program": "dft", "energy_above_hull_meV_per_atom": 18}, "notes_on_the_results": {"notes": ["Opposed spins lay about as low or lower in the rougher runs, and that order may not have been relaxed in the structure by which parallel spins then gained, so the kind of order isn't decided.", "By their coarse meshes of k-points, the list's energies can be several meV off.", "The runs in the list of orders had another structure, spin state or filling of the orbitals than the ground state, so their energies don't measure the coupling of its spins.", "The crystal lies 18 meV per atom above another structure of this formula, one from Alexandria in space group P-62m.", "This is the lowest state found from 12 collinear starts. The list's distances and energies, per Ce, are from rougher runs with fewer k-points, on one structure close to the final one. With the two compared states relaxed and with the full k-points, the best other state lies 8.8 meV per Ce higher. The list leaves out further states, from +31 up.", "Parallel spins gain 57 meV per Ce by a distortion that changes the crystal's symmetry, to which an opposed order led, and the comparison allows for that. Much of that gain may come from another filling of the f orbitals, and not from the atoms' moves."]}}